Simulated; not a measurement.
{"series": "AlN with 8 X on cation sites and 8 Ti on cation sites, in a cell of 48 formula units, as a film at -2% strain", "what_changes": "the element X", "about": "These values are gathered from the members' own records, and the series may have further members that aren't given here. A pair of members is compared in the methods that have both. The methods disagree on it if two put it in opposite orders, each by more than any stated margin, and it's otherwise too close to tell if one is within that margin. Signs are counted likewise. A percentage is null where the mean size is within the margin. Agreement between methods doesn't show that they're right.", "quantities": [{"quantity": "the wurtzite phase's gap, in eV", "methods_and_checks": ["DFT, from structures that the learned potential PET-MAD proposed. Each semilocal functional has its own relaxations, and any other method is a single point on those of r²SCAN+rVV10. A film is a bulk cell, strained from its own composition's stress-free wurtzite phase. The gap counts a defect's level. The nearest checks against measurements follow. The HSE06 gap, against AlScN, AlBN, AlYN and ZnMgO films: 12% off on 13 values (mark 10%); the changes are 39% off; 7 of 8 go the right way. This missed our marks."], "members": [{"member": "Mg", "r²SCAN+rVV10": 1.75, "r²SCAN": 1.75, "PBEsol": 1.49, "LDA": 1.47, "HSE06": 2.66}, {"member": "Ca", "r²SCAN+rVV10": 1.6, "r²SCAN": 1.6, "PBEsol": 1.36, "LDA": 1.33, "HSE06": 2.46}, {"member": "Zn", "r²SCAN+rVV10": 1.44, "r²SCAN": 1.46, "PBEsol": 1.22, "LDA": 1.19, "HSE06": 2.35}], "agreement": {"margin": 0.03, "all methods": {"on_each_member's_sign": {"agree": 3, "disagree": 0}, "on_each_pair's_order": {"agree": 3, "disagree": 0}}, "r²SCAN against r²SCAN+rVV10": {"on_each_member's_sign": {"agree": 3, "disagree": 0}, "on_each_pair's_order": {"agree": 3, "disagree": 0}, "mean_difference": 0.00667, "mean_absolute_difference_as_percent_of_the_mean_size": 0.4, "mean_absolute_difference_in_changes_between_members_as_percent_of_their_mean_size": 6.5}, "PBEsol against r²SCAN+rVV10": {"on_each_member's_sign": {"agree": 3, "disagree": 0}, "on_each_pair's_order": {"agree": 3, "disagree": 0}, "mean_difference": -0.24, "mean_absolute_difference_as_percent_of_the_mean_size": 15.0, "mean_absolute_difference_in_changes_between_members_as_percent_of_their_mean_size": 12.9}, "LDA against r²SCAN+rVV10": {"on_each_member's_sign": {"agree": 3, "disagree": 0}, "on_each_pair's_order": {"agree": 3, "disagree": 0}, "mean_difference": -0.267, "mean_absolute_difference_as_percent_of_the_mean_size": 16.7, "mean_absolute_difference_in_changes_between_members_as_percent_of_their_mean_size": 9.7}, "HSE06 against r²SCAN+rVV10": {"on_each_member's_sign": {"agree": 3, "disagree": 0}, "on_each_pair's_order": {"agree": 3, "disagree": 0}, "mean_difference": 0.893, "mean_absolute_difference_as_percent_of_the_mean_size": 55.9, "mean_absolute_difference_in_changes_between_members_as_percent_of_their_mean_size": 16.1}}}, {"quantity": "the barrier to uniform reversal by the layered hexagonal structure, in meV per formula unit", "methods_and_checks": ["DFT, from structures that the learned potential PET-MAD proposed. Each semilocal functional has its own relaxations, and any other method is a single point on those of r²SCAN+rVV10. A film is a bulk cell, strained from its own composition's stress-free wurtzite phase. A barrier is its top over the starting state, so it leaves out the larger climb from any lower structure on the way. Barriers have no measured values. The nearest checks against measurements follow, for r²SCAN+rVV10. The steepest slope of a uniform reversal's energy against its polarisation, in stress-free cells, against alloy films' coercive fields: 4.0 times as large on 9 values (mark 50%). This missed our marks. In clamped AlScN it's 6 times. Films switch by nuclei and moving walls. That slope's relative changes, against those of coercive fields: the changes are 39% off; 12 of 14 go the right way. This met our marks."], "members": [{"member": "Mg", "r²SCAN+rVV10": 409.6, "r²SCAN": 415.7, "PBEsol": 372.3, "LDA": 372.8, "HSE06": 407.0}, {"member": "Ca", "r²SCAN+rVV10": 479.7, "r²SCAN": 485.9, "PBEsol": 430.3, "LDA": 432.1, "HSE06": 479.6}, {"member": "Zn", "r²SCAN+rVV10": 480.9, "r²SCAN": 483.3, "PBEsol": 443.2, "LDA": 454.1, "HSE06": 481.7}], "agreement": {"margin": 2.0, "all methods": {"on_each_member's_sign": {"agree": 3, "disagree": 0}, "on_each_pair's_order": {"agree": 2, "disagree": 1}}, "r²SCAN against r²SCAN+rVV10": {"on_each_member's_sign": {"agree": 3, "disagree": 0}, "on_each_pair's_order": {"agree": 2, "disagree": 0, "too_close_to_tell": 1}, "mean_difference": 4.9, "mean_absolute_difference_as_percent_of_the_mean_size": 1.1, "mean_absolute_difference_in_changes_between_members_as_percent_of_their_mean_size": 5.3}, "PBEsol against r²SCAN+rVV10": {"on_each_member's_sign": {"agree": 3, "disagree": 0}, "on_each_pair's_order": {"agree": 2, "disagree": 0, "too_close_to_tell": 1}, "mean_difference": -41.5, "mean_absolute_difference_as_percent_of_the_mean_size": 9.1, "mean_absolute_difference_in_changes_between_members_as_percent_of_their_mean_size": 17.0}, "LDA against r²SCAN+rVV10": {"on_each_member's_sign": {"agree": 3, "disagree": 0}, "on_each_pair's_order": {"agree": 2, "disagree": 0, "too_close_to_tell": 1}, "mean_difference": -37.1, "mean_absolute_difference_as_percent_of_the_mean_size": 8.1, "mean_absolute_difference_in_changes_between_members_as_percent_of_their_mean_size": 29.2}, "HSE06 against r²SCAN+rVV10": {"on_each_member's_sign": {"agree": 3, "disagree": 0}, "on_each_pair's_order": {"agree": 2, "disagree": 0, "too_close_to_tell": 1}, "mean_difference": -0.633, "mean_absolute_difference_as_percent_of_the_mean_size": 0.3, "mean_absolute_difference_in_changes_between_members_as_percent_of_their_mean_size": 4.8}}}, {"quantity": "the barrier on the lowest free path found, in meV per formula unit", "methods_and_checks": ["DFT, from structures that the learned potential PET-MAD proposed. Each semilocal functional has its own relaxations, and any other method is a single point on those of r²SCAN+rVV10. A film is a bulk cell, strained from its own composition's stress-free wurtzite phase. A barrier is its top over the starting state, so it leaves out the larger climb from any lower structure on the way. On a free path the rows of atoms needn't reverse in step, so its barrier depends on the cell's size. The main method is r²SCAN+rVV10. The other methods have only the saddle that is highest in the main one. Barriers have no measured values. The nearest checks against measurements follow, for r²SCAN+rVV10. The steepest slope of a uniform reversal's energy against its polarisation, in stress-free cells, against alloy films' coercive fields: 4.0 times as large on 9 values (mark 50%). This missed our marks. In clamped AlScN it's 6 times. Films switch by nuclei and moving walls. That slope's relative changes, against those of coercive fields: the changes are 39% off; 12 of 14 go the right way. This met our marks."], "members": [{"member": "Mg", "r²SCAN+rVV10": 79.6, "r²SCAN": 76.4, "PBEsol": 77.5, "LDA": 80.8, "HSE06": 76.6}, {"member": "Ca", "r²SCAN+rVV10": 62.3, "r²SCAN": 58.9, "PBEsol": 61.5, "LDA": 63.4, "HSE06": 58.1}, {"member": "Zn", "r²SCAN+rVV10": 92.2, "r²SCAN": 87.5, "PBEsol": 90.0, "LDA": 95.0, "HSE06": 87.3}], "agreement": {"margin": 2.0, "all methods": {"on_each_member's_sign": {"agree": 3, "disagree": 0}, "on_each_pair's_order": {"agree": 3, "disagree": 0}}, "r²SCAN against r²SCAN+rVV10": {"on_each_member's_sign": {"agree": 3, "disagree": 0}, "on_each_pair's_order": {"agree": 3, "disagree": 0}, "mean_difference": -3.77, "mean_absolute_difference_as_percent_of_the_mean_size": 4.8, "mean_absolute_difference_in_changes_between_members_as_percent_of_their_mean_size": 5.0}, "PBEsol against r²SCAN+rVV10": {"on_each_member's_sign": {"agree": 3, "disagree": 0}, "on_each_pair's_order": {"agree": 3, "disagree": 0}, "mean_difference": -1.7, "mean_absolute_difference_as_percent_of_the_mean_size": 2.2, "mean_absolute_difference_in_changes_between_members_as_percent_of_their_mean_size": 4.7}, "LDA against r²SCAN+rVV10": {"on_each_member's_sign": {"agree": 3, "disagree": 0}, "on_each_pair's_order": {"agree": 3, "disagree": 0}, "mean_difference": 1.7, "mean_absolute_difference_as_percent_of_the_mean_size": 2.2, "mean_absolute_difference_in_changes_between_members_as_percent_of_their_mean_size": 5.7}, "HSE06 against r²SCAN+rVV10": {"on_each_member's_sign": {"agree": 3, "disagree": 0}, "on_each_pair's_order": {"agree": 3, "disagree": 0}, "mean_difference": -4.03, "mean_absolute_difference_as_percent_of_the_mean_size": 5.2, "mean_absolute_difference_in_changes_between_members_as_percent_of_their_mean_size": 6.4}}}, {"quantity": "the polarisation that reverses by the layered hexagonal structure, in μC/cm²", "methods_and_checks": ["DFT, from structures that the learned potential PET-MAD proposed. Each semilocal functional has its own relaxations, and any other method is a single point on those of r²SCAN+rVV10. A film is a bulk cell, strained from its own composition's stress-free wurtzite phase. The nearest checks against measurements follow, for r²SCAN+rVV10. The polarisation, against the remanent one of AlScN, AlBN, AlYN, AlGdN, GaScN and ZnMgO films: 7% off on 15 values (mark 10%); the changes are 37% off; 6 of 6 go the right way. This met our marks."], "members": [{"member": "Mg", "r²SCAN+rVV10": 135.1, "r²SCAN": 134.8, "PBEsol": 134.2, "LDA": 136.2}, {"member": "Ca", "r²SCAN+rVV10": 129.1, "r²SCAN": 128.7, "PBEsol": 128.4, "LDA": 130.2}, {"member": "Zn", "r²SCAN+rVV10": 138.8, "r²SCAN": 138.4, "PBEsol": 138.3, "LDA": 140.6}], "agreement": {"margin": 0.3, "all methods": {"on_each_member's_sign": {"agree": 3, "disagree": 0}, "on_each_pair's_order": {"agree": 3, "disagree": 0}}, "r²SCAN against r²SCAN+rVV10": {"on_each_member's_sign": {"agree": 3, "disagree": 0}, "on_each_pair's_order": {"agree": 3, "disagree": 0}, "mean_difference": -0.367, "mean_absolute_difference_as_percent_of_the_mean_size": 0.3, "mean_absolute_difference_in_changes_between_members_as_percent_of_their_mean_size": 1.0}, "PBEsol against r²SCAN+rVV10": {"on_each_member's_sign": {"agree": 3, "disagree": 0}, "on_each_pair's_order": {"agree": 3, "disagree": 0}, "mean_difference": -0.7, "mean_absolute_difference_as_percent_of_the_mean_size": 0.5, "mean_absolute_difference_in_changes_between_members_as_percent_of_their_mean_size": 4.1}, "LDA against r²SCAN+rVV10": {"on_each_member's_sign": {"agree": 3, "disagree": 0}, "on_each_pair's_order": {"agree": 3, "disagree": 0}, "mean_difference": 1.33, "mean_absolute_difference_as_percent_of_the_mean_size": 1.0, "mean_absolute_difference_in_changes_between_members_as_percent_of_their_mean_size": 7.2}}}]}